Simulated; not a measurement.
{"formula": "SiC", "space_group": "R3m", "property": "effective masses", "method": {"name": "r²SCAN without spin–orbit coupling or phonons, as the bare bands' conductivity masses, averaged over each edge's carriers at 300 K", "program": "Our DFT code and BoltzTraP2 26.3.1", "known_error": "In our tests against HSE06 with spin–orbit coupling, r²SCAN's mean masses were 8% off for the electrons of 12 semiconductors and 13% off for the holes of nine, which were mostly too light."}, "notes": ["A carrier's mass is the harmonic mean over directions.", "The distance to the next band is the least at one k-point, among the states within 0.1 eV of the edge.", "Coordinates of k are in the reciprocal axes of the conventional cell.", "The remaining notes are on the crystal's structure and ground state.", "The gap in r²SCAN is typically 20 to 30% too narrow, by our tests."], "caution": "The crystal's structure or ground state is in some doubt; see the notes after the results.", "values": {"electron_mass_mₑ": 0.5, "electron_masses_by_direction_mₑ": {"in the ab plane": 0.34, "along c": 13}, "electron_density_of_states_mass_mₑ": 1.7, "effective_density_of_conduction_states_at_300_K_per_cm3": 5.5e+19, "conduction_bottom_at": "zone-boundary point k = (0, 0.5, 1)", "distance_to_the_next_conduction_band_eV": 0.25, "hole_mass_mₑ": 1.2, "hole_masses_by_direction_mₑ": {"in the ab plane": 1.1, "along c": 1.5}, "hole_density_of_states_mass_mₑ": 2.4, "effective_density_of_valence_states_at_300_K_per_cm3": 9.2e+19, "valence_top_at": "Γ", "distance_to_the_next_valence_band_eV": 0.0}, "measured": ["Measured on SiC (phase not stated): electron mass 0.6 m_e.", "Measured on SiC (4H, P63mc): electron mass 0.42 m_e (in the basal plane, 300 K, average perpendicular to c).", "Measured on SiC (4H, P63mc): electron mass 0.29 m_e (along c, axially averaged analysis, ODCR).", "Measured on SiC (6H, P63mc): electron mass 2 m_e (along c, 300 K).", "Measured on SiC (alpha, wurtzite, P63mc): electron mass 0.6 m_e (300 K).", "Measured on SiC (4H, P63mc): electron mass 0.42 m_e (in the basal plane, axially averaged analysis, ODCR).", "Measured on SiC (4H, P63mc): electron mass 0.33 m_e (along c, optically detected cyclotron resonance).", "Measured on SiC (α, P63mc): hole mass 1 m_e (weighted average).", "Measured on SiC (4H, P63mc): hole mass 0.66 m_e (in the basal plane, 298 K).", "Measured on SiC (4H, P63mc): hole mass 1.75 m_e (along c).", "Measured on SiC (6H, P63mc): hole mass 1 m_e (single overall value).", "Measured on SiC (6H, P63mc): hole mass 0.66 m_e (in the basal plane).", "Measured on SiC (6H, P63mc): hole mass 1.85 m_e (along c)."], "structure": {"cell": {"a": 3.079, "c": 52.864}, "sites": [["Si", "3a", 0, 0, 0], ["Si", "3a", 0, 0, 0.0953], ["Si", "3a", 0, 0, 0.2381], ["Si", "3a", 0, 0, 0.381], ["Si", "3a", 0, 0, 0.5238], ["Si", "3a", 0, 0, 0.6191], ["Si", "3a", 0, 0, 0.8095], ["C", "3a", 0, 0, 0.0357], ["C", "3a", 0, 0, 0.131], ["C", "3a", 0, 0, 0.2739], ["C", "3a", 0, 0, 0.4168], ["C", "3a", 0, 0, 0.5595], ["C", "3a", 0, 0, 0.6548], ["C", "3a", 0, 0, 0.8453]], "relaxed_in": "r²SCAN", "starting_structure": "a calculated one from the Materials Project"}, "ground_state": {"method": "r²SCAN", "program": "our DFT code", "energy_above_hull_meV_per_atom": 0, "magnetic_order": "none"}, "notes_on_the_results": {"notes": ["Two bands meet at the valence top.", "The remaining notes are on the crystal's structure and ground state.", "Another structure of this formula is level with the crystal within the error of its estimate. The estimate rests on a stored DFT result in VASP's r²SCAN, shifted by a fit to the scale of our DFT code's r²SCAN. Only the shift depends on a structure that a learned potential relaxed."]}, "run_times": {"this_property": ["Our DFT code, r²SCAN single point with band energies (14 atoms, 64 k-points, bands at 42 k-points): 6 s on 4 vCPUs (AMD EPYC).", "Our DFT code, r²SCAN single point with band energies, 5 runs (14 atoms, 64 k-points): from 7 s (bands at 141 k-points) to 21 s (bands at 320 k-points) on 16 vCPUs, summing to 52 s.", "BoltzTraP2, band interpolation and Boltzmann transport (14 atoms, 9 bands, 657 irreducible k-points): 25 s on 4 vCPUs (AMD EPYC).", "Together these used 16 vCPU-minutes."]}}